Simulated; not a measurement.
{"formula": "ScAl(BO3)2", "space_group": "R-3", "property": "Bader charges", "method": {"name": "r²SCAN, with Bader's analysis of the density", "program": "our DFT code", "known_error": "In our tests on over 100 crystals, our DFT code's and VASP's mean charges of an element differed by 0.01 e in the median, and by about 0.3 e at most, in perchlorates, where our DFT code's match a calculation with all the electrons."}, "notes": ["A Bader charge is not an oxidation state: in a salt it's usually smaller, and in an alloy it also counts how the atoms share the space.", "Our own script averages the atoms' charges, and gives any maximum of the density on a bond between two like atoms of a non-metal or metalloid to those atoms.", "The remaining notes are on the crystal's structure and ground state.", "The gap in r²SCAN is typically 20 to 30% too narrow, by our tests."], "values": {"mean_charges_e": {"Sc": 2.19, "Al": 2.61, "B": 2.43, "O": -1.61}, "mean_basin_volumes_Å3": {"Sc": 8.4, "Al": 3.2, "B": 1.4, "O": 12.5}}, "structure": {"cell": {"a": 4.603, "c": 14.594}, "sites": [["Sc", "3a", 0, 0, 0], ["Al", "3b", 0, 0, 0.5], ["B", "6c", 0, 0, 0.2425], ["O", "18f", 0.0226, 0.3097, 0.2443]], "relaxed_in": "r²SCAN", "starting_structure": "a calculated one, made by putting other elements into a structure from the Materials Project or the Crystallography Open Database and relaxing it with the learned potential PET-OMat"}, "ground_state": {"method": "r²SCAN", "program": "our DFT code", "energy_above_hull_meV_per_atom": 2, "magnetic_order": "none"}, "run_times": {"this_property": ["Our DFT code, r²SCAN single point with Bader charges (10 atoms, 448 k-points): 13 s on 4 vCPUs (AMD EPYC)."]}}